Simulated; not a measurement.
{"material": "amorphous SiO₂/largely crystalline HfO₂ with an oxide layer of 75% Lu and 25% Be", "family": "dipole layers between amorphous silica and largely crystalline hafnia", "design": {"dopant": "Lu", "codopant": "Be", "share": 25}, "added_cations_1e14_per_cm2": {"Be": 1.81, "Lu": 5.44}, "method": "Learned potentials made this structure. NEP89 quenched the two films, and PET-MAD relaxed them, and then, with every mass set to 25 u, melted the middle of the stack at 5000 K, held it at 3200 K for 4.5 ps, cooled it to 1400 K in 9 ps and then to 100 K, and relaxed it. r²SCAN at 500 eV (PAW, Γ point, dipole correction) then relaxed it for up to 12 steps, towards 0.12 eV/Å. Atoms tagged 0 stayed where the potentials put them, and those tagged 2 moved as one body. The undoped stacks' and crystalline oxides' values were calculated beforehand in the DFT code, with the same PAW files. A threshold shift is the vacuum step of a blank, which is the same stack with a layer of HfO₂, less this stack's.", "check_against_measurements": "This method missed its check: for six elements, differences between mean shifts were 0.32 V off, where 0.25 was allowed and predicting no change gives 0.44. That supports a large change's direction, and not its size. The other quantities are unchecked. No measured shift was compared for Be. No measured shift was compared for Lu.", "limits": "There is no silicon channel, gate metal or fixed charge, and the layer was put at the interface by hand. The potentials have no explicit long-range electrostatics. PET-MAD's energies favour large dipoles more than r²SCAN's do, so it probably exaggerates differences between layers. The slab's free faces can set its gap. The melt's height is fixed by an assumed volume for each oxide, which the added thickness mostly repeats.", "note": "This is one small glass. Its step scatters from glass to glass by 0.6 to 1.2 V, depending on the layer, so only the mean of many is a prediction. A state's shares are as the DFT code divides it among the atoms, and another division would give other shares.", "zero_of_the_shifts": "The blank only adds HfO₂ to HfO₂, which should shift nothing, yet its vacuum step lies 0.26 ± 0.05 V from that of the stack with no layer, for an unknown cause. So the zero of these shifts is unsure by about that much, and those from the blank were mostly more negative than the measured ones. This layer's mean shift is negative from the blank and positive from the stack with no layer, so the calculation doesn't show which way it moves a threshold.", "threshold_shift_of_all_cells_V": {"mean": -0.246, "standard_error": 0.077, "cells": 128, "mean_from_the_stack_with_no_layer": 0.019}, "r2SCAN": {"vacuum_step_hafnia_less_silica_eV": -1.144, "slab_gap_eV": 4.184, "highest_filled_state_shares": {"O": 0.94, "Si": 0.0, "Hf": 0.06, "Be": 0.0, "Lu": 0.0}, "lowest_empty_state_shares": {"O": 0.5, "Si": 0.01, "Hf": 0.41, "Be": 0.01, "Lu": 0.06}, "threshold_shift_V": -1.242, "largest_force_left_eV_per_angstrom": 0.117, "dopants": {"Be": {"effective_coordination_number": 2.97, "oxygen_bond_angstrom": 1.538, "share_of_its_oxygens_on_Si": 0.33, "share_of_its_oxygens_on_Hf": 0.67}, "Lu": {"effective_coordination_number": 4.8, "oxygen_bond_angstrom": 2.184, "share_of_its_oxygens_on_Si": 0.55, "share_of_its_oxygens_on_Hf": 0.5}}, "Si_O_Si_bridges": 40, "oxygens_on_one_Si": 16, "O_O_bonds": 0}, "structure_from_the_learned_potentials": {"cell_angstrom": [10.5, 10.5, 29.0], "elements": "O Si Si Si O O O Si O O O Si Si O Si O Si Si Si O Si O O Si O O O Si Si O O O O O Si O O Si O O Si O O O O Si O O Si O O O O Si O Si O O O Si Si O O Si O O O O O O O O Hf O O Hf O O O O Hf O O Hf Hf O Hf O O O Hf O Hf O O O O O Hf O Hf O O O Hf O O Hf O O Hf Hf O O Hf O O O O Hf Hf O O O O Hf O Hf O O Hf O O O Hf O O O Hf O Hf O O Hf Be Lu O O Lu Lu O O O O Be O Lu O O Lu Lu O O", "tags": "1110001111100100011011100101100111000101100000110010101100000111001000012121221112122112221111122121211122121111212222112211112222121122222211211111111111111111111", "positions_angstrom": [[9.691, 2.779, 12.535], [3.355, 3.862, 11.365], [6.431, 7.327, 9.281], [1.159, 3.825, 6.11], [6.919, 7.622, 6.126], [6.469, 1.469, 6.347], [10.204, 4.16, 10.09], [9.151, 3.679, 11.271], [7.322, 9.335, 15.611], [5.901, 10.461, 13.68], [3.084, 7.805, 10.512], [8.874, 3.632, 6.436], [10.361, 4.846, 8.611], [4.249, 7.631, 17.568], [3.841, 4.795, 5.914], [1.033, 4.197, 7.697], [7.846, 0.888, 7.025], [8.167, 1.122, 10.134], [3.988, 9.081, 10.138], [4.77, 3.497, 5.515], [7.792, 6.486, 11.711], [9.765, 0.794, 10.21], [2.58, 9.683, 17.64], [8.081, 8.376, 7.01], [1.217, 0.791, 8.347], [8.498, 7.974, 11.583], [1.856, 8.238, 7.528], [4.103, 9.22, 17.205], [0.484, 0.005, 9.544], [8.982, 2.022, 6.729], [10.392, 9.069, 8.979], [8.579, 5.075, 11.935], [5.551, 8.455, 10.172], [3.84, 6.807, 12.911], [2.26, 1.358, 7.244], [3.602, 4.779, 7.513], [3.718, 9.927, 8.737], [5.973, 10.196, 15.288], [2.317, 4.683, 5.322], [8.059, 2.723, 10.506], [9.95, 1.845, 13.883], [7.567, 8.204, 8.569], [1.594, 2.268, 6.095], [10.159, 4.002, 5.484], [4.715, 6.122, 5.592], [6.066, 3.047, 6.398], [2.42, 5.205, 11.407], [7.351, 0.251, 11.181], [0.318, 7.854, 8.003], [0.245, 6.421, 8.777], [1.532, 10.405, 10.815], [8.157, 9.908, 6.468], [2.684, 2.336, 11.196], [4.162, 3.597, 8.455], [9.769, 0.202, 13.774], [2.628, 6.823, 11.866], [7.372, 3.883, 5.874], [3.384, 2.216, 8.056], [7.768, 0.681, 8.61], [3.17, 9.232, 7.361], [5.41, 7.195, 6.602], [4.195, 3.993, 9.984], [7.037, 6.237, 10.266], [2.717, 0.742, 11.599], [5.585, 6.609, 8.117], [2.811, 0.039, 6.468], [4.072, 10.317, 11.212], [9.612, 7.793, 6.882], [8.996, 4.578, 7.758], [4.389, 8.449, 6.67], [5.712, 3.369, 7.97], [1.253, 7.501, 12.332], [4.16, 0.081, 23.25], [7.146, 7.122, 17.837], [5.632, 0.082, 21.865], [3.348, 10.396, 19.667], [2.867, 8.839, 23.622], [8.152, 7.08, 21.67], [4.159, 8.653, 19.97], [4.246, 5.425, 18.98], [8.473, 0.125, 19.556], [8.156, 3.581, 21.672], [7.128, 8.919, 20.062], [4.16, 3.582, 23.252], [6.744, 5.334, 22.156], [10.406, 0.394, 18.156], [0.498, 5.342, 17.596], [5.627, 7.083, 21.863], [0.061, 1.831, 23.673], [0.06, 8.833, 23.675], [5.787, 1.741, 18.166], [9.466, 5.208, 19.065], [8.199, 3.71, 19.546], [6.958, 1.82, 19.945], [1.919, 5.282, 20.063], [2.907, 0.082, 21.664], [5.308, 8.83, 23.678], [1.653, 8.968, 19.997], [9.412, 3.581, 23.253], [9.507, 8.677, 19.384], [1.494, 5.336, 22.151], [6.726, 6.02, 15.627], [9.312, 5.586, 16.41], [1.684, 3.643, 17.968], [1.497, 1.834, 22.149], [0.376, 7.085, 21.86], [1.464, 5.07, 15.904], [6.747, 1.832, 22.158], [4.308, 1.746, 19.723], [1.718, 1.748, 19.9], [0.615, 8.954, 18.192], [8.076, 7.194, 19.593], [5.632, 3.583, 21.866], [7.032, 5.371, 20.055], [1.496, 8.834, 22.148], [0.381, 0.083, 21.859], [0.059, 5.333, 23.675], [5.305, 5.333, 23.678], [4.247, 3.101, 17.697], [3.066, 3.489, 19.476], [9.41, 7.082, 23.252], [8.158, 0.076, 21.672], [3.401, 2.406, 14.961], [9.809, 8.685, 16.646], [7.103, 3.502, 17.754], [5.452, 6.028, 17.406], [2.905, 3.584, 21.668], [9.415, 0.08, 23.252], [8.118, 5.334, 23.626], [8.121, 1.834, 23.627], [8.353, 7.331, 15.884], [2.865, 5.338, 23.622], [7.638, 0.534, 17.831], [4.622, 9.362, 15.69], [6.746, 8.832, 22.156], [2.9, 7.091, 21.666], [0.38, 3.584, 21.86], [2.868, 1.835, 23.621], [4.157, 7.084, 23.251], [5.309, 1.832, 23.678], [3.033, 7.021, 19.539], [4.896, 10.342, 18.098], [8.118, 8.831, 23.628], [2.942, 3.838, 16.238], [0.358, 1.582, 19.144], [6.554, 9.138, 12.121], [4.315, 5.246, 15.911], [1.441, 7.048, 18.097], [8.974, 0.188, 16.185], [5.187, 2.122, 13.857], [9.497, 2.085, 19.654], [9.143, 7.556, 14.176], [4.359, 3.801, 12.632], [8.921, 2.198, 15.148], [2.257, 1.688, 14.205], [2.736, 0.675, 13.184], [10.144, 8.666, 12.82], [6.424, 3.684, 14.29], [0.895, 2.192, 14.479], [5.265, 5.548, 13.864], [7.852, 3.991, 15.766], [6.63, 6.845, 12.779], [5.921, 1.209, 15.917]]}, "structure_after_r2SCAN": {"cell_angstrom": [10.5, 10.5, 29.0], "elements": "O Si Si Si O O O Si O O O Si Si O Si O Si Si Si O Si O O Si O O O Si Si O O O O O Si O O Si O O Si O O O O Si O O Si O O O O Si O Si O O O Si Si O O Si O O O O O O O O Hf O O Hf O O O O Hf O O Hf Hf O Hf O O O Hf O Hf O O O O O Hf O Hf O O O Hf O O Hf O O Hf Hf O O Hf O O O O Hf Hf O O O O Hf O Hf O O Hf O O O Hf O O O Hf O Hf O O Hf Be Lu O O Lu Lu O O O O Be O Lu O O Lu Lu O O", "tags": "1110001111100100011011100101100111000101100000110010101100000111001000012121221112122112221111122121211122121111212222112211112222121122222211211111111111111111111", "positions_angstrom": [[9.724, 2.801, 12.49], [3.315, 3.87, 11.339], [6.43, 7.327, 9.276], [1.159, 3.825, 6.11], [6.919, 7.622, 6.126], [6.469, 1.469, 6.347], [10.224, 4.156, 10.079], [9.158, 3.694, 11.244], [7.266, 9.38, 15.485], [5.844, 10.514, 13.586], [3.058, 7.799, 10.432], [8.874, 3.632, 6.436], [10.361, 4.846, 8.611], [4.227, 7.684, 17.475], [3.841, 4.795, 5.914], [1.033, 4.197, 7.697], [7.846, 0.888, 7.025], [8.168, 1.134, 10.123], [3.98, 9.075, 10.125], [4.77, 3.497, 5.515], [7.819, 6.506, 11.673], [9.763, 0.802, 10.201], [2.532, 9.74, 17.482], [8.081, 8.376, 7.01], [1.217, 0.791, 8.347], [8.526, 7.983, 11.494], [1.856, 8.238, 7.528], [4.064, 9.27, 17.103], [0.475, 0.006, 9.533], [8.982, 2.022, 6.729], [10.392, 9.069, 8.979], [8.592, 5.091, 11.907], [5.545, 8.453, 10.166], [3.847, 6.849, 12.796], [2.26, 1.358, 7.244], [3.602, 4.779, 7.513], [3.718, 9.927, 8.737], [5.918, 10.241, 15.19], [2.317, 4.683, 5.322], [8.065, 2.736, 10.484], [9.952, 1.881, 13.838], [7.567, 8.204, 8.569], [1.594, 2.268, 6.095], [10.159, 4.002, 5.484], [4.715, 6.122, 5.592], [6.066, 3.047, 6.398], [2.384, 5.212, 11.342], [7.356, 0.265, 11.174], [0.318, 7.854, 8.003], [0.245, 6.421, 8.777], [1.507, 10.388, 10.812], [8.157, 9.908, 6.468], [2.666, 2.328, 11.187], [4.162, 3.597, 8.455], [9.748, 0.246, 13.722], [2.612, 6.827, 11.784], [7.372, 3.883, 5.874], [3.384, 2.216, 8.056], [7.768, 0.681, 8.61], [3.17, 9.232, 7.361], [5.41, 7.195, 6.602], [4.192, 3.982, 9.983], [7.036, 6.23, 10.25], [2.692, 0.731, 11.592], [5.585, 6.609, 8.117], [2.811, 0.039, 6.468], [4.042, 10.302, 11.206], [9.612, 7.793, 6.882], [8.996, 4.578, 7.758], [4.389, 8.449, 6.67], [5.712, 3.369, 7.97], [1.241, 7.496, 12.261], [4.076, 0.19, 23.098], [7.09, 7.215, 17.698], [5.548, 0.191, 21.713], [3.27, 10.505, 19.527], [2.783, 8.948, 23.47], [8.068, 7.189, 21.519], [4.072, 8.764, 19.838], [4.174, 5.499, 18.884], [8.424, 0.218, 19.422], [8.071, 3.69, 21.52], [7.058, 9.025, 19.911], [4.076, 3.69, 23.101], [6.66, 5.443, 22.004], [10.357, 0.496, 17.993], [0.479, 5.424, 17.499], [5.543, 7.192, 21.711], [-0.023, 1.94, 23.521], [-0.024, 8.942, 23.523], [5.73, 1.823, 18.044], [9.404, 5.305, 18.934], [8.136, 3.818, 19.409], [6.892, 1.925, 19.807], [1.821, 5.385, 19.894], [2.822, 0.191, 21.512], [5.224, 8.939, 23.526], [1.571, 9.088, 19.852], [9.328, 3.69, 23.101], [9.446, 8.779, 19.236], [1.409, 5.445, 21.999], [6.7, 6.065, 15.526], [9.294, 5.655, 16.291], [1.63, 3.702, 17.83], [1.413, 1.942, 21.998], [0.292, 7.194, 21.708], [1.442, 5.186, 15.801], [6.663, 1.94, 22.006], [4.241, 1.846, 19.594], [1.644, 1.835, 19.752], [0.569, 9.048, 18.044], [8.013, 7.315, 19.448], [5.548, 3.692, 21.714], [6.95, 5.479, 19.891], [1.412, 8.943, 21.996], [0.297, 0.192, 21.707], [-0.026, 5.442, 23.524], [5.221, 5.442, 23.527], [4.21, 3.215, 17.575], [3.014, 3.586, 19.336], [9.326, 7.191, 23.1], [8.074, 0.184, 21.52], [3.389, 2.456, 14.878], [9.738, 8.748, 16.531], [7.039, 3.598, 17.619], [5.43, 6.056, 17.319], [2.82, 3.693, 21.517], [9.33, 0.188, 23.1], [8.034, 5.443, 23.474], [8.037, 1.943, 23.475], [8.323, 7.381, 15.763], [2.78, 5.447, 23.47], [7.576, 0.611, 17.714], [4.573, 9.404, 15.582], [6.661, 8.941, 22.004], [2.816, 7.2, 21.514], [0.295, 3.693, 21.708], [2.784, 1.944, 23.469], [4.073, 7.193, 23.099], [5.224, 1.94, 23.526], [2.976, 7.119, 19.396], [4.834, 10.43, 17.97], [8.034, 8.94, 23.477], [2.891, 3.916, 16.113], [0.299, 1.693, 18.97], [6.557, 9.144, 12.104], [4.285, 5.316, 15.81], [1.389, 7.154, 17.957], [8.916, 0.239, 16.077], [5.182, 2.174, 13.783], [9.441, 2.199, 19.48], [9.109, 7.624, 14.055], [4.306, 3.846, 12.608], [8.897, 2.25, 15.068], [2.246, 1.71, 14.171], [2.665, 0.649, 13.173], [10.168, 8.72, 12.719], [6.431, 3.738, 14.174], [0.884, 2.213, 14.475], [5.25, 5.591, 13.792], [7.846, 4.065, 15.655], [6.657, 6.884, 12.737], [5.883, 1.258, 15.807]]}, "run_times": ["melt and quench of 2 cells with the learned potential PET-MAD, 64 runs (163 atoms): 2,660 to 5,688 s each on 4 vCPUs (AMD EPYC, Intel Xeon).", "r²SCAN relaxation, 128 runs (163 atoms): 134 to 571 s each on 16 vCPUs (AMD EPYC, Intel Xeon).", "HSE06 single point, 4 runs (163 atoms): 427 to 854 s each on 16 vCPUs (AMD EPYC, Intel Xeon)."]}